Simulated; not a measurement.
{"formula": "Cu2Te2O5Br2", "space_group": "P-4", "property": "orbital make-up of the electronic states", "method": {"name": "r²SCAN+U (U = 3 eV on Cu), with Löwdin's projections of the states", "program": "our DFT code", "known_error": "In our tests on eleven compounds of Cr to Ni, VASP's U, which acts on other orbitals than our DFT code's, gave the d states 1 to 9 points more of the valence edge, in one made the lowest empty state another band's, and moved the d states' centre up by up to 0.4 eV and the anion's p down by up to 0.6 in the five where those were compared, while another choice of orbitals often changes a share by 10 to 60% of itself."}, "notes": ["Our DFT code projects the states on free atoms' orbitals, made orthogonal by Löwdin's method, and our own script averages over energy, so counts and shares are approximate.", "A shell's centre is the mean energy of the middle 80% of its filled states, over all its element's atoms, and its marks are the means around their 10% and 90% points. Its count includes its share of the bonds, so a formally empty shell has one too.", "What a shell has below the lowest energy that is counted, as in the 2s bands of N, O and F, is left out, so its count can be short.", "Energies are from the valence-band top, and states are counted down to −12 eV, or −17 for Te 5s. A shell may have gaps between its marks, so its centre is a mean and needn't be a level. Weight in a distant band can pull a mark far out, and the centre too.", "The U lowers the filled states of the shell that it acts on and raises the empty ones, so these figures depend on its size.", "The shares of the highest filled and the lowest empty state are means over any states that are degenerate with them. Those within 0.3 eV can differ, since a flatter band nearby can outweigh that state.", "The rest of the states lies in shells that aren't named, such as most elements' outer s, or in no orbital, as between the atoms. Most metals' empty p shells aren't projected on, so their neighbours' counts and shares take in part of that weight.", "These states are calculated without spin–orbit coupling, which would split Br 4p and Te 5p.", "The remaining notes are on the crystal's structure and ground state.", "In our tests on ten oxides and oxychlorides of divalent Cu, the gap in r²SCAN with a U missed measured ones by 0.4 eV on average, and was from 1.0 too narrow to 0.4 too wide.", "r²SCAN+U can choose the wrong magnetic order, or give one to a crystal that really has none."], "caution": "The crystal's structure or ground state is in some doubt; see the notes after the results.", "values": {"filled_shells": {"Cu 3d": {"electrons_per_atom": 9.3, "centre_eV": -3.63, "lower_mark_eV": -5.6, "upper_mark_eV": -1.9}, "Te 5s": {"electrons_per_atom": 1.4, "centre_eV": -8.77, "lower_mark_eV": -11.6, "upper_mark_eV": -1.6}, "Te 5p": {"electrons_per_atom": 1.9, "centre_eV": -4.82, "lower_mark_eV": -7.2, "upper_mark_eV": -1.6}, "Br 4p": {"electrons_per_atom": 5.5, "centre_eV": -1.31, "lower_mark_eV": -3.5, "upper_mark_eV": -0.3}, "O 2p": {"electrons_per_atom": 5.0, "centre_eV": -3.58, "lower_mark_eV": -7.1, "upper_mark_eV": -1.2}}, "shares_within_0.3_eV_of_the_valence_band_top_percent": {"Br 4p": 64, "O 2p": 21, "Cu 3d": 6, "Te 5s": 4, "Te 5p": 4, "the rest": 2}, "shares_within_0.3_eV_of_the_conduction_band_bottom_percent": {"Cu 3d": 59, "O 2p": 19, "Br 4p": 13, "Te 5p": 4, "the rest": 5}, "shares_of_the_highest_filled_state_percent": {"Br 4p": 62, "O 2p": 16, "Te 5s": 9, "Te 5p": 7, "Cu 3d": 4, "the rest": 2}, "shares_of_the_lowest_empty_state_percent": {"Cu 3d": 59, "O 2p": 15, "Br 4p": 14, "Te 5p": 5, "the rest": 6}}, "structure": {"cell": {"a": 7.913, "c": 6.376}, "sites": [["Cu", "4h", 0.0341, 0.2189, 0.153], ["Te", "4h", 0.1347, 0.3178, 0.6345], ["Br", "4h", 0.2615, 0.4145, 0.1812], ["O", "2g", 0, 0.5, 0.7514], ["O", "4h", 0.0338, 0.746, 0.4417], ["O", "4h", 0.0638, 0.1687, 0.8548]], "relaxed_in": "r²SCAN+U (U = 3 eV on Cu)", "starting_structure": "a measured one from the Crystallography Open Database"}, "ground_state": {"method": "r²SCAN+U", "program": "our DFT code", "energy_above_hull_meV_per_atom": 0, "magnetic_order": "antiferromagnetic"}, "notes_on_the_results": {"notes": ["The remaining notes are on the crystal's structure and ground state.", "The electrons with a U may settle in several states, and this is the lowest that a search found in this cell."]}, "run_times": {"this_property": ["Our DFT code, r²SCAN+U single point with density of states (44 atoms, 48 k-points, 245-point k-mesh for the density of states, spin-polarised): 8.1 min on 16 vCPUs (AMD EPYC)."]}}